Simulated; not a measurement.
{"fragment": "H", "formula": "H", "covered_by": "N*, 12 in the cell, or 8.2 a nm²", "face": "θ-CuAl₂(001)", "about": "Part of a network of reactions for the thermal atomic layer deposition of CuAl2 on itself. The slab was cut from the crystal at rev-vdW-DF2's lattice (a = 6.044, c = 4.870 Å), and is 7.1 Å thick, with its lowest 55% of atoms held and Al outermost. In rev-vdW-DF2 it had the lowest surface energy of 29 endings of 9 low-index faces that aren't polar, each in its smallest cell, at chemical potentials midway between those of the film's equilibria with its two neighbouring solids. In rev-vdW-DF2's tests of this slab with Cl, CO and an adatom, a finer k-mesh than the energies' moved an energy of adsorption by up to 0.07 eV (5.8%), a wider cell (where the site was the same) by 0.02 eV (1.8%), and more held layers by 0.10 eV (8.0%), where the percentages are of those energies' mean size. The film is taken to be this form of the crystal, though it may grow in another, or be amorphous.", "method": "Plane-wave PAW DFT in our DFT code. rev-vdW-DF2 made the structures and vibrations, from starts that learned potentials proposed, and r²SCAN+rVV10, optB88-vdW and RPBE are single points on those structures. optB88-vdW is close kin to rev-vdW-DF2, so their agreement shows little. RPBE has no dispersion, so it binds large fragments too weakly, to the slab and to each other. A star marks what is adsorbed. Energies are electronic, with no zero-point energy unless they say so. PET-MAD ran with D3 dispersion. The slab is Al64Cu24, with its lowest 48 atoms held, in a cell of 1.46 nm² by 22.5 Å, with a dipole correction. Its k-mesh is 3×3 for structures and 3×3 for energies, which are extrapolated from a Gaussian smearing of 0.2 eV. Each energy had a search for lower electronic states. rev-vdW-DF2's also tested for a magnet, and the other methods have spin only where it found one. In a bond or a structure the slab's atoms are marked (s) and the layer's (l), and z is from the slab's highest atom under the layer alone. Atoms count as bonded within 1.22 times the sum of their covalent radii plus 0.1 Å, and hollows of different stacking aren't told apart. Wavenumbers are with the slab held still, so by the reduced mass the stretch of a bond to one of its atoms is too low, by up to about half where that atom is much the lighter. The layer is held still too, so the stretch of a heavy atom's bond to one of its light atoms can be several times too low. The layer's copies are spectators, and whatever the equation names is added to them. Every structure has that same count, which stay whole on the slab but are arranged anew, and its energy is taken against the layer alone, as its own search arranged it, which needn't be the lowest way. What is added can squeeze the spectators into the rest of a small cell, which can cost more than on a wide face at this coverage. Only a metal atom that is added, bare or in a complex, may bond to spectators, and not if one of its ligands is their like. Any other bond to one counts as another species, and so as another step. Whether such a layer would form, or last at a process's temperature, isn't tested here.", "the_layer_alone_in_rev-vdW-DF2": {"copies_by_their_bonds": {"N to 3 Al": 8, "N to 3 Al and 1 Cu": 4}, "it_rebuilds_the_face": "It moves atoms of the slab by up to about 1.5 Å."}, "known_errors": ["Against 9 binding energies of H, O and small molecules on Ru, Rh and Ir, derived from measurements, the mean absolute error was 0.33 eV (29% of the mean size) in rev-vdW-DF2, 0.49 (43%) in r²SCAN+rVV10, 0.33 (29%) in optB88-vdW and 0.29 (25%) in RPBE. In rev-vdW-DF2, all of them were too strong. RPBE's error is mostly that of NH₃ and two alkanes, which it binds too weakly or not at all. In rev-vdW-DF2, 7 differences between them of over 0.2 eV (0.61 on average) were 25% off, and 100% had the right sign. So rev-vdW-DF2 missed our pass mark (0.2 eV and 25%, with differences under 50% off and 85% right in sign). Trends between faces are barely tested. No measured case had a halogen, a precursor or a large ligand, or was on Mo or a compound.", "That check is of clean faces. Among spectators only two values were checked, water's binding among O on Ru and CO's barrier to burning among O on Rh (with 0.44 of a layer, against the measured 0.5), and the mean absolute error was 0.18 eV (20% of the mean size) in rev-vdW-DF2, 0.33 (37%) in r²SCAN+rVV10, 0.18 (21%) in optB88-vdW and 0.27 (30%) in RPBE. These are too few for a pass.", "A lower arrangement may exist. A fragment that is no step's reactant has seldom had such a start.", "Of 161 random states and tops on covered faces, a search twice as long from another seed found one lower by over 0.1 eV for 29 (18%), by 1.12 eV at most, and only a higher one for 25. It found one for 1 of the 2 that had none.", "In 14 random cases with no spin in the narrower cells, VASP's r²SCAN+rVV10 gave the saddles' heights over their two ends within 0.008 eV of this program's on average (1.0% of their mean size), and 0.04 eV at worst."], "search": "The learned potential PET-MAD relaxed 120 starts, and then 64 changes to the lowest. Some were set aside, as it bonded to a spectator (7 starts). Another learned potential relaxed the lowest again. DFT relaxed 5 of the proposed structures.", "reaction": "0.5 H2(g) → H*", "its_energy_eV": {"covered": {"rev-vdW-DF2": -0.16, "r²SCAN+rVV10": -0.15, "optB88-vdW": -0.23, "RPBE": -0.04, "range": "0.19 eV, 131% of their mean size (0.08 eV without RPBE)", "signs": "agree"}, "clean": {"rev-vdW-DF2": -0.09, "r²SCAN+rVV10": -0.07, "optB88-vdW": -0.14, "RPBE": -0.03}}, "rise_from_the_clean_face_eV": {"rev-vdW-DF2": -0.07, "r²SCAN+rVV10": -0.08, "optB88-vdW": -0.09, "RPBE": -0.01, "range": "0.08 eV, of values near zero (0.02 eV without RPBE)", "signs": "too near zero to tell"}, "in_rev-vdW-DF2": {"bonded": "H to 2 Al", "bonded_on_the_clean_face": "H to 1 Al", "bonds_to_the_slab_Å": {"H1–Al(s)": [1.76, 1.85]}, "bader_charge_e": -0.81, "work_function_eV": {"the_layer_alone": 4.27, "with_it": 4.26}, "wavenumbers_cm-1": "710 984 1196", "to_the_nearest_spectators_Å": ["H1–N(l) 2.75", "H1–N(l) 2.82", "H1–N(l) 3.12"], "structure_Å": "H1 0.00 0.00 0.76; Al(s) 0.18 1.39 -0.30; Al(s) 0.26 -1.58 -0.15; N(l) 2.13 -1.59 0.08; N(l) 2.11 1.60 -0.22; N(l) -0.87 2.89 -0.01"}, "notes_on_the_results": {"doubts": ["H*, with the layer, moves an atom of the slab by about 1.46 Å, so it doesn't simply lie on the face as that was cut."]}, "run_times": ["a search for a fragment's layers with the learned potential PET-MAD (112 atoms): 2,345 s on 16 vCPUs (AMD EPYC).", "anneals by molecular dynamics, and relaxations with a learned potential, and not DFT (100 atoms): 89 s on one shared H100.", "relaxations with a learned potential, and not DFT, 2 runs (100 to 101 atoms): 1 to 2 s each on one shared H100.", "rev-vdW-DF2 relaxation of a slab in our DFT code, 10 runs (100 to 101 atoms): 64 to 165 s each on 16 vCPUs (AMD EPYC).", "rev-vdW-DF2 single point on a slab in our DFT code, with a search for lower electronic states, 6 runs (100 to 101 atoms): 33 to 405 s each on 16 vCPUs (AMD EPYC, Intel Xeon).", "a search for a fragment's poses with the learned potential PET-MAD (89 atoms): 40 s on 16 vCPUs (AMD EPYC).", "a search for a fragment's poses among spectators with the learned potential PET-MAD (101 atoms): 748 s on 16 vCPUs (Intel Xeon).", "r²SCAN+rVV10 single point on a slab in our DFT code, with a search for lower electronic states, 3 runs (100 to 101 atoms): 102 to 203 s each on 16 vCPUs (AMD EPYC, Intel Xeon).", "optB88-vdW single point on a slab in our DFT code, with a search for lower electronic states, 3 runs (100 to 101 atoms): 43 to 80 s each on 16 vCPUs (AMD EPYC, Intel Xeon).", "RPBE single point on a slab in our DFT code, with a search for lower electronic states, 3 runs (100 to 101 atoms): 30 to 36 s each on 16 vCPUs (AMD EPYC).", "rev-vdW-DF2 force constants of an adsorbate by finite differences in our DFT code (101 atoms): 138 s on 16 vCPUs (AMD EPYC)."]}